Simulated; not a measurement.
{"formula": "V2NiPd3", "space_group": "Pmm2", "property": "Bader charges", "method": {"name": "r²SCAN, with Bader's analysis of the density", "program": "our DFT code", "known_error": "In our tests on over 100 crystals, our DFT code's and VASP's mean charges of an element differed by 0.01 e in the median, and by about 0.3 e at most, in perchlorates, where our DFT code's match a calculation with all the electrons."}, "notes": ["Sites are numbered by element in the order of the structure's list, and are given only where an element's atoms differ by 0.05 e or more.", "A Bader charge is not an oxidation state: in a salt it's usually smaller, and in an alloy it also counts how the atoms share the space.", "Our own script averages the atoms' charges, and gives any maximum of the density on a bond between two like atoms of a non-metal or metalloid to those atoms.", "Electrons between the atoms, as in an electride, count as an atom's unless the density has a maximum there.", "The remaining notes are on the crystal's structure and ground state.", "r²SCAN can give a metal moments that are too large, or that the real one lacks, and can choose the wrong order."], "caution": "The crystal's structure or ground state is in some doubt; see the notes after the results.", "values": {"mean_charges_e": {"V": 1.11, "Ni": -0.31, "Pd": -0.64}, "charges_of_unlike_sites_e": {"Pd1": -0.62, "Pd2": -0.71, "Pd3": -0.6}, "mean_basin_volumes_Å3": {"V": 10.2, "Ni": 12.5, "Pd": 16.3}}, "structure": {"cell": {"a": 2.703, "b": 3.718, "c": 8.153}, "sites": [["V", "1a", 0, 0, 0], ["V", "1d", 0.5, 0.5, 0.4809], ["Ni", "1a", 0, 0, 0.3261], ["Pd", "1a", 0, 0, 0.6449], ["Pd", "1d", 0.5, 0.5, 0.1691], ["Pd", "1d", 0.5, 0.5, 0.8325]], "relaxed_in": "r²SCAN", "starting_structure": "a calculated one from the Open Quantum Materials Database"}, "ground_state": {"method": "r²SCAN", "program": "our DFT code", "energy_above_hull_meV_per_atom": 34, "magnetic_order": "antiferromagnetic"}, "notes_on_the_results": {"notes": ["The remaining notes are on the crystal's structure and ground state.", "In its magnetic order, a distortion strains the crystal by up to 0.3%, which is averaged out in the structure that is given."]}, "run_times": {"this_property": ["Our DFT code, r²SCAN single point with Bader charges (12 atoms, 528 k-points, spin-polarised): 88 s on 16 vCPUs (AMD EPYC)."]}}